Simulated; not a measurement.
{"formula": "Ba4Ag", "space_group": "Fdd2", "property": "plasma frequency and Fermi velocity", "method": {"name": "r²SCAN", "program": "The DFT code and BoltzTraP2 26.3.1", "known_error": "In our tests on 28 metals, its plasma frequencies missed the measured ones by 13% in the median and were mostly too high, most of all in the magnets Fe and FeSn, at 1.7 and 2.6 times the measured."}, "notes": ["BoltzTraP2 interpolated the bands from 450 irreducible k-points. The sums over the Fermi surface are at 300 K, without spin–orbit coupling. The plasma frequency is Drude's, unscreened. All electrons are taken to have one mean free path λ, which isn't calculated. Correlations that make electrons heavier are left out.", "These are the figures of the magnetic order that is given, and can change much with that order.", "The remaining notes are on the crystal's structure and ground state.", "r²SCAN can give a metal moments that are too large, or that the real one lacks, and can choose the wrong order."], "structure": {"cell": {"a": 15.274, "b": 16.312, "c": 9.4}, "sites": [["Ba", "16b", 0.119, 0.1661, -0.0008], ["Ba", "16b", 0.1258, 0.1676, 0.5], ["Ag", "8a", 0, 0, 0.5088]], "relaxed_in": "r²SCAN", "starting_structure": "a calculated one from the Alexandria database"}, "values": {"plasma_frequency_eV": 1.38, "rms_fermi_velocity_1e5_m_per_s": 2.4, "resistivity_times_mean_free_path_1e-16_ohm_m2": 68.8, "lowest_plasma_frequency_eV": 1.17, "highest_plasma_frequency_eV": 1.71, "resistivity_times_mean_free_path_along_best_axis_1e-16_ohm_m2": 47.1, "resistivity_times_mean_free_path_along_worst_axis_1e-16_ohm_m2": 89.6, "spin_polarisation_of_current_percent": -24}, "ground_state": {"method": "r²SCAN", "program": "dft", "energy_above_hull_meV_per_atom": null, "magnetic_order": "ferromagnetic", "kind_of_order_is_decided_in_this_method": false}, "notes_on_the_results": {"notes": ["The plasma frequency is 1.71 eV along a, 1.20 along b and 1.17 along c, with a root mean square of 1.38.", "The resistivity times λ is 47.1 × 10⁻¹⁶ Ω m² along a, 89.3 along c and 89.6 along b, with a harmonic mean of 68.8.", "The mean plasma frequency is 0.85 eV for the majority spin and 1.09 eV for the minority spin, which add in squares. In these sums the two spins have 0.50 and 0.24 states per eV and atom, with root-mean-square velocities of 1.79 and 3.34 × 10⁵ m/s. With one relaxation time, the current's spin polarisation is 24%, in favour of the minority spin."]}, "run_times": {"this_property": ["r²SCAN single point with band energies, 7 runs (10 atoms, 189 k-points, spin-polarised): from 78 s (bands at 30 k-points) to 3.6 min (bands at 320 k-points) on 16 vCPUs, summing to 17 min.", "BoltzTraP2, band interpolation and Boltzmann transport, 4 runs (10 atoms): from 2 s (15 bands, 71 irreducible k-points) to 4 s (15 bands, 450 irreducible k-points) on 4 vCPUs (AMD EPYC), summing to 13 s.", "Together these used 4.5 vCPU-hours."]}}